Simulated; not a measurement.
{"formula": "PdCu3", "space_group": "P4/mmm", "property": "relaxed structure and formation energy", "method": {"name": "r²SCAN", "program": "dft", "known_error": "On alloys and other crystals with few anions or none in our tests, it missed measured formation enthalpies by 0.05 eV per atom and volumes by 1.5% on average. Its competing phases and elements may have used any of our builds. Put on one zero, their energies agreed within 0.13 meV per atom in nine of ten, but about one magnetic run in fifty ended in another state."}, "notes": ["A learned potential took the relaxation's first steps, and DFT finished it. No distortion of lower symmetry was looked for, except any that an order of spins or orbitals brings, so the crystal may be unstable against one.", "The hull is built from a list of measured and predicted phases of these elements, in the same method. Most of those were relaxed by a learned potential and then loosely by DFT, which in a few left the potential's cell as it was.", "In our tests the cohesive energies of 22 transition metals missed by 0.4 eV per atom on average, and a compound carries its elements' errors in proportion.", "The states at the Fermi level are averaged over about 0.1 eV.", "A label such as Pd1 counts that element's sites, in the structure's order.", "The formation energy is relative to fcc Pd (ferromagnetic in r²SCAN, unlike the real metal; the moments lower that metal by about 10 meV per Pd atom) and fcc Cu."], "structure": {"cell": {"a": 3.687, "c": 25.491}, "sites": [["Pd", "1a", 0, 0, 0], ["Pd", "2g", 0, 0, 0.143], ["Pd", "2h", 0.5, 0.5, 0.2853], ["Pd", "2h", 0.5, 0.5, 0.4283], ["Cu", "1c", 0.5, 0.5, 0], ["Cu", "2e", 0, 0.5, 0.5], ["Cu", "2g", 0, 0, 0.2855], ["Cu", "2g", 0, 0, 0.4286], ["Cu", "2h", 0.5, 0.5, 0.1429], ["Cu", "4i", 0, 0.5, 0.0715], ["Cu", "4i", 0, 0.5, 0.2142], ["Cu", "4i", 0, 0.5, 0.3568]], "relaxed_in": "r²SCAN", "before_relaxation": {"source": "a calculated one from the Materials Project", "space_group": "P4mm", "cell": {"a": 3.721, "c": 25.87}, "sites": [["Pd", "1a", 0, 0, 0], ["Pd", "1a", 0, 0, 0.142], ["Pd", "1a", 0, 0, 0.2855], ["Pd", "1a", 0, 0, 0.4295], ["Pd", "1b", 0.5, 0.5, 0.574], ["Pd", "1b", 0.5, 0.5, 0.7177], ["Pd", "1b", 0.5, 0.5, 0.8595], ["Cu", "1a", 0, 0, 0.574], ["Cu", "1a", 0, 0, 0.7182], ["Cu", "1a", 0, 0, 0.8595], ["Cu", "1b", 0.5, 0.5, 0.1422], ["Cu", "1b", 0.5, 0.5, 0.2851], ["Cu", "1b", 0.5, 0.5, 0.4293], ["Cu", "1b", 0.5, 0.5, 0.9999], ["Cu", "2c", 0.5, 0, 0.0709], ["Cu", "2c", 0.5, 0, 0.2136], ["Cu", "2c", 0.5, 0, 0.3573], ["Cu", "2c", 0.5, 0, 0.5017], ["Cu", "2c", 0.5, 0, 0.6462], ["Cu", "2c", 0.5, 0, 0.7888], ["Cu", "2c", 0.5, 0, 0.9296]]}}, "values": {"formation_energy_eV_per_atom": -0.102, "energy_above_hull_meV_per_atom": 0, "cohesive_energy_eV_per_atom": 4.05, "band_gap_eV": 0.0, "states_at_fermi_level_per_eV_per_atom": 0.26, "unenhanced_sommerfeld_coefficient_mJ_per_K2_per_mol_of_atoms": 0.61, "density_g_per_cm3": 9.96, "volume_Å3_per_atom": 12.38, "magnetic_order": "none", "dimensions_of_bonding": 3, "is_polar": false, "nearest_neighbours_Å": {"Cu–Cu": 2.59, "Pd–Cu": 2.59}, "neighbours": {"Pd1, Pd2, Pd3 and Pd4": "12 Cu at 2.59 to 2.61 Å [cuboctahedron]", "Cu1, Cu2, Cu3, Cu4, Cu5, Cu6, Cu7 and Cu8": "8 Cu at 2.59 to 2.61 Å and 4 Pd at 2.59 to 2.61 Å [cuboctahedron]"}, "shortest_distances_of_other_pairs_Å": {"Pd–Pd": 3.65}, "lowest_mixture_of_other_formulas": [{"formula": "Pd3Cu7", "space_group": "C2/m", "share_of_atoms": 0.625, "formation_energy_eV_per_atom": -0.103, "structure_is_from": "OQMD"}, {"formula": "PdCu5", "space_group": "Cmmm", "share_of_atoms": 0.375, "formation_energy_eV_per_atom": -0.062, "structure_is_from": "Alexandria"}], "energy_above_that_mixture_meV_per_atom": -14}, "measured": ["Measured at an unlisted temperature, in space group P4mm: a = 3.710 Å and c = 25.655 Å (Okamura, Journal of the Physical Society of Japan, 1970; COD 9012614). The relaxed volume is 1.9% smaller. The relaxed crystal is more symmetric than the measured one: its atoms are displaced by up to 0.04 Å.", "Measured on Cu3Pd (Fm-3m): Sommerfeld coefficient 0.77 mJ/(K²·mol of atoms) (disordered).", "Measured on Cu3Pd (disordered fcc (A1), Fm-3m): Sommerfeld coefficient 0.77 mJ/(K²·mol of atoms).", "Measured on Cu3Pd (Fm-3m): band gap 0 eV (a metal, no gap).", "Measured on Cu3Pd (P4mm): volume 12.61 Å³/atom (diffraction)."], "notes_on_the_results": {"notes": ["The crystal's relaxation began in space group P4mm with 28 atoms in the primitive cell, and ended within 0.03 Å of the higher symmetry of space group P4/mmm.", "Another structure of this formula, a measured one (COD 5910109) in space group Pm-3m, lies 3 meV per atom above the crystal, which counts as a tie, and has nearly the same volume.", "The relaxed crystal is itself among the listed phases, one from the Materials Project, and the Materials Project or the COD lists a sample in its space group.", "No lower state came from starting with parallel spins."]}, "run_times": {"relaxation_and_ground_state": ["The learned potential PET-MAD, first guess at the structure, which DFT may not use (28 atoms): 12 s on 4 vCPUs (AMD EPYC).", "r²SCAN single point, 2 runs (28 atoms): 39 s (98 k-points, light settings) and 58 s (36 k-points, spin-polarised) on 4 vCPUs (Intel Xeon).", "r²SCAN single point, 2 runs (28 atoms, 98 k-points, spin-polarised, light settings): 35 to 37 s each on 16 vCPUs (Intel Xeon).", "r²SCAN relaxation, 2 runs (28 atoms, 4 steps): 34 s (98 k-points) and 37 s (256 k-points) on 16 vCPUs (AMD EPYC).", "r²SCAN single point with band energies (28 atoms, 128 k-points, bands at 96 k-points): 33 s on 16 vCPUs (AMD EPYC).", "Together these used 54 vCPU-minutes."]}}